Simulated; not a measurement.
{"formula": "CoTa4S8", "space_group": "P6_3/mmc", "property": "altermagnetism and spin splitting", "method": {"name": "r²SCAN", "program": "dft", "known_error": "Its classing of a given order agreed with a second analysis for all 137 antiferromagnets in our tests, and r²SCAN overstated the largest splitting by 40% in the one metal that we set against photoemission (Yang et al., arXiv:2405.12575)."}, "notes": ["In the calculated order, spins are opposed in all of the Co–Co pairs at 6.01 Å and in none at 6.66 Å. The real crystal's pattern can be another.", "The remaining notes are on the crystal's structure and ground state.", "Without a U, r²SCAN can turn an insulating sulfide or selenide with moments into a metal, as r²SCAN did GaV₄S₈ in our tests, though most such metals had no gap in HSE06 either.", "r²SCAN can give a metal moments that are too large, or that the real one lacks, and can choose the wrong order."], "structure": {"cell": {"a": 6.661, "c": 12.021}, "sites": [["Co", "2a", 0, 0, 0], ["Ta", "2b", 0, 0, 0.25], ["Ta", "6h", 0.4929, 0.9858, 0.25], ["S", "4f", "1/3", "2/3", 0.1168], ["S", "12k", 0.1673, 0.3346, 0.6218]], "relaxed_in": "r²SCAN", "starting_structure": "a guess, made by putting other elements into another crystal's structure, and relaxing or resizing it with learned potentials"}, "values": {"is_altermagnet": true, "largest_spin_moment_within_a_sphere_μB": 2.03, "wave_type": "g", "mean_splitting_in_the_top_1_eV_of_filled_states_eV": 0.025, "mean_splitting_in_the_bottom_1_eV_of_empty_states_eV": 0.019, "largest_splitting_in_those_filled_states_eV": 0.284, "largest_spin_polarisation_of_a_current_percent": 0, "is_clearly_below_other_sorts_of_order": null, "best_other_order_less_best_altermagnet_meV_per_magnetic_atom": 14}, "ground_state": {"method": "r²SCAN", "program": "dft", "energy_above_hull_meV_per_atom": 0, "magnetic_order": "antiferromagnetic"}, "notes_on_the_results": {"notes": ["It is an altermagnet, of g-wave type. No translation or inversion takes one spin's atoms to the other's, but a sixfold screw rotation does. So the two spins' bands are split, with a sign that changes across four surfaces through Γ. Of the orders that were searched, the best that isn't an altermagnet lies 14 meV per Co higher. That compares the best order of each sort on the structure and k-points of the search's rougher runs, and so leaves out what each gains by relaxing. An order that alternates from cell to cell is no altermagnet. For each of the 3 distinct ways to double the cell, the one that is most like this order was also run, with no atom moved from this order's own relaxed structure. The lowest of those, which alternates across the (001) planes, lies 19 meV per Co higher. The energy that is given for the best other order counts the lowest of the doubled cells too.", "The splittings leave out spin–orbit coupling, and are between each band and the same band of the other spin at its k-point. A mean splitting is over a mesh of 251 k-points that is skewed to keep off the planes where symmetry allows no splitting. The largest splitting found in the top 1 eV of the filled states is 0.28 eV, between −0.71 and −0.43 eV from the Fermi level, at a point near k = (0.4, 0, 0.17). Bands are paired in order of energy, which understates a splitting where they cross. By its symmetry, a current is unpolarised in every direction. Here k is in the reciprocal axes of the conventional cell."]}, "run_times": {"this_property": ["r²SCAN single point with band energies (26 atoms, 256 k-points, bands at 125 k-points, spin-polarised): 70 s on 16 vCPUs (AMD EPYC).", "r²SCAN single point, 4 runs (spin-polarised): from 18 s (26 atoms, 144 k-points) to 2.0 min (52 atoms, 72 k-points) on 16 vCPUs (AMD EPYC), summing to 4.3 min.", "Together these used 87 vCPU-minutes."]}}